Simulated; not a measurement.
{"formula": "InZr4S8", "space_group": "F-43m", "property": "Bader charges", "method": {"name": "r²SCAN, with Bader's analysis of the density", "program": "our DFT code", "known_error": "In our tests on over 100 crystals, our DFT code's and VASP's mean charges of an element differed by 0.01 e in the median, and by about 0.3 e at most, in perchlorates, where our DFT code's match a calculation with all the electrons."}, "notes": ["A Bader charge is not an oxidation state: in a salt it's usually smaller, and in an alloy it also counts how the atoms share the space.", "Our own script averages the atoms' charges, and gives any maximum of the density on a bond between two like atoms of a non-metal or metalloid to those atoms.", "Electrons between the atoms, as in an electride, count as an atom's unless the density has a maximum there."], "caution": "The crystal's structure or ground state is in some doubt; see the notes after the results.", "values": {"mean_charges_e": {"In": 1.32, "Zr": 2.03, "S": -1.18}, "mean_basin_volumes_Å3": {"In": 19.9, "Zr": 13.2, "S": 28.5}}, "structure": {"cell": {"a": 10.64}, "sites": [["In", "4a", 0, 0, 0], ["Zr", "16e", 0.3844, 0.3844, 0.3844], ["S", "16e", 0.135, 0.135, 0.135], ["S", "16e", 0.6225, 0.6225, 0.6225]], "relaxed_in": "r²SCAN", "starting_structure": "a calculated one from the Alexandria database"}, "ground_state": {"method": "r²SCAN", "program": "our DFT code", "energy_above_hull_meV_per_atom": 45, "magnetic_order": "antiferromagnetic"}, "notes_on_the_results": {"notes": ["The remaining notes are on the crystal's structure and ground state.", "Another structure of this formula, one from Alexandria in space group R-3m, lies 41 meV per atom below the crystal.", "Only some starts reach its moments, and DFT often gives such a metal moments that the real one lacks, so this one's may not be real."]}, "run_times": {"this_property": ["Our DFT code, r²SCAN single point with Bader charges (26 atoms, 216 k-points, spin-polarised): 76 s on 16 vCPUs (AMD EPYC)."]}}